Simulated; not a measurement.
{"material": "amorphous La₀.₇Ta₀.₃O₁.₈ on InP", "family": "amorphous insulators on silicon, germanium and other cubic channels", "design": {"channel": "InP", "host": "La", "guest": "Ta", "share": 0.3, "nitrogen": 0}, "what": "one periodic stack of amorphous La₀.₇Ta₀.₃O₁.₈ and InP(001), with two interfaces", "formula": "In48La32Ta14O95P40", "method": "A stack is periodic, with two abrupt interfaces on InP(001), and has no native oxide, interlayer, hydrogen or fixed charge. Both of the channel's faces end in In. The insulator has just enough extra anions to take the electrons of the faces' cut bonds. The insulator was melted and quenched between the faces by the learned potential PET-MAD, with every mass set to 25 u, under restraints that keep the channel whole, its back bonds free of anions, the anions apart and the film unpolarised. Then r²SCAN relaxed it for up to about eight steps at one k-point, with the channel's inner planes held, and lined up the two sides by the potentials at their atoms. The insulator's edges are medians over 6 cells of the glass alone, which PET-MAD quenched and r²SCAN relaxed. They are from PBE0 with 1/ε∞ of exact exchange, in one snapshot of PET-MAD's zero-point and 300 K vibrations. The channel's edges are HSE06's at r²SCAN's lattice, with the valence edge raised as spin–orbit coupling raises r²SCAN's. The code is our DFT code, but for the channel's lattice and spin–orbit shift and the glass's ε∞, which are VASP's.", "check_against_measurements": {"summary": "This method failed its check, against internal photoemission from one group on 12 channels and photoemission from seven groups on silicon. Between channels, a change in the insulator's conduction edge over the channel's valence edge was 0.68 eV off (root mean square), where 0.5 was allowed and predicting no change gives 0.70. A change of insulator was 0.69 eV off for electrons, against 0.64, and 0.87 for holes, against 0.92. Without silica, both were about twice as far off as predicting no change. Against internal photoemission, the conduction edges of insulators other than silica lay 0.5 eV too low on silicon, on average, and 0.5 eV too high on germanium. Barriers for holes were 0.7 eV too high on average, and Al₂O₃'s and HfO₂'s on silicon 0.9 to 2.3 eV too high. Nine of the alloy channels weren't compared, SiGe among them. The channel's gap, which the barrier for electrons subtracts, is unchecked, as are the density, the permittivity and the bonds.", "properties": {}}, "caveats": ["The potential feels no long-range field, and it sets where the ions near the interface end up, and so the interface's dipole. Melting eight pairs again in r²SCAN moved their mean barriers by up to 0.7 eV, and the standard errors leave that out.", "A stack has a gap if r²SCAN gives it over 0.3 eV at its one k-point. The others are averaged in, and the mean is unsound if they are the majority.", "By our own rule, a cell is partly crystallised if its cations' strongest Bragg peak is over half a perfect crystal's. Glassy ones have 0.15 to 0.4 of it, and some lie between.", "The hybrid's gaps of these glasses can miss those of real films by about 2 eV either way. Silica's is 9.9 eV against a measured 8.9 (Afanas'ev and Stesmans, 2000)."], "this_stack": {"electron_barrier_ev": 2.717, "hole_barrier_ev": 1.624, "r2scan_gap_at_one_k_point_ev": 1.828}, "mean_of_all_stacks": {"electron_barrier_ev": 2.581, "hole_barrier_ev": 1.76, "percent_with_a_gap": 100.0}, "partly_crystallised": false, "strongest_bragg_peak_of_the_cations": 0.239, "mean_atom_of_the_channel_faces": {"bonds_to_insulator_anions": 2.125, "bonds_to_insulator_cations": 0.062, "bonds_along_the_face": 0.0, "share_with_under_four_bonds": 0.0}, "largest_force_left_ev_angstrom": 0.263, "quench_ps": 14.1, "structure_from_learned_potential": {"lattice_angstrom": [[11.81, 0.0, 0.0], [0.0, 11.81, 0.0], [0.0, 0.0, 33.453]], "sites_fractional": [["In", 0.0429, 0.0399, 0.4432], ["In", 0.246, 0.2537, 0.4298], ["In", 0.9759, 0.4814, 0.4362], ["In", 0.2512, 0.7717, 0.4398], ["In", 0.4688, 0.9834, 0.4406], ["In", 0.7673, 0.2666, 0.4506], ["In", 0.5134, 0.5301, 0.4455], ["In", 0.7464, 0.7401, 0.4464], ["P", 0.1219, 0.3848, 0.3934], ["P", 0.3804, 0.1251, 0.3927], ["P", 0.1201, 0.8851, 0.3968], ["P", 0.3727, 0.6322, 0.3983], ["P", 0.6256, 0.3807, 0.4045], ["P", 0.8819, 0.1354, 0.4022], ["P", 0.6321, 0.8835, 0.403], ["P", 0.8687, 0.6276, 0.3969], ["In", 0.9974, 0.2494, 0.3519], ["In", 0.2505, 0.0002, 0.3509], ["In", 0.9988, 0.751, 0.3531], ["In", 0.2566, 0.5082, 0.3519], ["In", 0.5095, 0.2577, 0.3538], ["In", 0.7558, 0.0065, 0.3559], ["In", 0.5051, 0.756, 0.3548], ["In", 0.7446, 0.4973, 0.3536], ["P", 0.125, 0.125, 0.3089], ["P", 0.375, 0.375, 0.3089], ["P", 0.125, 0.625, 0.3089], ["P", 0.375, 0.875, 0.3089], ["P", 0.625, 0.125, 0.3089], ["P", 0.875, 0.375, 0.3089], ["P", 0.625, 0.625, 0.3089], ["P", 0.875, 0.875, 0.3089], ["In", 0.0, 0.0, 0.2648], ["In", 0.25, 0.25, 0.2648], ["In", 0.0, 0.5, 0.2648], ["In", 0.25, 0.75, 0.2648], ["In", 0.5, 0.0, 0.2648], ["In", 0.75, 0.25, 0.2648], ["In", 0.5, 0.5, 0.2648], ["In", 0.75, 0.75, 0.2648], ["P", 0.125, 0.375, 0.2206], ["P", 0.375, 0.125, 0.2206], ["P", 0.125, 0.875, 0.2206], ["P", 0.375, 0.625, 0.2206], ["P", 0.625, 0.375, 0.2206], ["P", 0.875, 0.125, 0.2206], ["P", 0.625, 0.875, 0.2206], ["P", 0.875, 0.625, 0.2206], ["In", 0.0, 0.25, 0.1765], ["In", 0.25, 0.0, 0.1765], ["In", 0.0, 0.75, 0.1765], ["In", 0.25, 0.5, 0.1765], ["In", 0.5, 0.25, 0.1765], ["In", 0.75, 0.0, 0.1765], ["In", 0.5, 0.75, 0.1765], ["In", 0.75, 0.5, 0.1765], ["P", 0.125, 0.125, 0.1324], ["P", 0.375, 0.375, 0.1324], ["P", 0.125, 0.625, 0.1324], ["P", 0.375, 0.875, 0.1324], ["P", 0.625, 0.125, 0.1324], ["P", 0.875, 0.375, 0.1324], ["P", 0.625, 0.625, 0.1324], ["P", 0.875, 0.875, 0.1324], ["In", 0.0113, 0.9883, 0.0877], ["In", 0.2585, 0.2388, 0.0868], ["In", 0.006, 0.4953, 0.0891], ["In", 0.2581, 0.7428, 0.0871], ["In", 0.5055, 0.9967, 0.0871], ["In", 0.7591, 0.2359, 0.088], ["In", 0.5085, 0.4943, 0.0889], ["In", 0.7549, 0.7438, 0.0866], ["P", 0.1318, 0.369, 0.0436], ["P", 0.3805, 0.1093, 0.0388], ["P", 0.1279, 0.8561, 0.0409], ["P", 0.3974, 0.6237, 0.0423], ["P", 0.6291, 0.3618, 0.0454], ["P", 0.8857, 0.1076, 0.0421], ["P", 0.6265, 0.8691, 0.0399], ["P", 0.891, 0.6217, 0.0429], ["In", 0.0052, 0.2458, 0.0008], ["In", 0.2705, 0.953, 0.9954], ["In", 0.0355, 0.7114, 0.9884], ["In", 0.2698, 0.4927, 0.0039], ["In", 0.4886, 0.2638, 0.9993], ["In", 0.776, 0.9652, 0.997], ["In", 0.5018, 0.7552, 0.9897], ["In", 0.7865, 0.4615, 0.0085], ["O", 0.8756, 0.3459, 0.975], ["O", 0.3909, 0.722, 0.6902], ["O", 0.961, 0.3906, 0.7004], ["O", 0.1556, 0.2192, 0.7159], ["La", 0.2802, 0.6643, 0.6338], ["O", 0.7255, 0.9551, 0.5293], ["O", 0.4792, 0.1987, 0.8237], ["La", 0.9568, 0.4354, 0.5423], ["O", 0.0246, 0.1008, 0.7892], ["O", 0.6799, 0.0135, 0.6069], ["O", 0.5107, 0.453, 0.5746], ["O", 0.704, 0.5452, 0.9617], ["La", 0.457, 0.727, 0.5204], ["O", 0.7793, 0.1267, 0.7001], ["O", 0.6891, 0.2021, 0.4992], ["La", 0.3131, 0.4487, 0.5447], ["La", 0.4494, 0.9014, 0.6767], ["O", 0.3152, 0.3024, 0.4844], ["Ta", 0.9353, 0.9735, 0.8141], ["O", 0.9782, 0.8769, 0.7718], ["Ta", 0.6445, 0.2164, 0.7052], ["La", 0.1462, 0.398, 0.6714], ["La", 0.99, 0.5103, 0.8881], ["O", 0.0942, 0.7454, 0.6236], ["O", 0.5356, 0.3521, 0.7136], ["Ta", 0.61, 0.4605, 0.7541], ["La", 0.1151, 0.7373, 0.823], ["O", 0.137, 0.014, 0.6236], ["La", 0.1787, 0.9845, 0.7637], ["La", 0.744, 0.689, 0.8222], ["O", 0.1569, 0.6261, 0.8836], ["La", 0.6941, 0.6949, 0.6965], ["Ta", 0.1656, 0.0969, 0.6724], ["O", 0.312, 0.67, 0.5627], ["O", 0.4015, 0.9629, 0.8174], ["O", 0.9367, 0.3217, 0.7845], ["O", 0.223, 0.2243, 0.6397], ["O", 0.1836, 0.6109, 0.9684], ["O", 0.6709, 0.1423, 0.8705], ["Ta", 0.0137, 0.7164, 0.5113], ["La", 0.031, 0.7748, 0.7085], ["Ta", 0.65, 0.8655, 0.5885], ["O", 0.4318, 0.3622, 0.8879], ["La", 0.8635, 0.0302, 0.6447], ["Ta", 0.6321, 0.5438, 0.5859], ["La", 0.0873, 0.1977, 0.5872], ["O", 0.8663, 0.6874, 0.7319], ["O", 0.3486, 0.812, 0.9646], ["O", 0.8715, 0.6184, 0.636], ["O", 0.1523, 0.7749, 0.4934], ["La", 0.8259, 0.4164, 0.6486], ["O", 0.1856, 0.7807, 0.7563], ["La", 0.9082, 0.5027, 0.7559], ["La", 0.7679, 0.2818, 0.8219], ["O", 0.5363, 0.1073, 0.7155], ["La", 0.4552, 0.3876, 0.6478], ["O", 0.652, 0.2776, 0.6525], ["O", 0.2629, 0.8294, 0.883], ["O", 0.6153, 0.6556, 0.4724], ["O", 0.9297, 0.6144, 0.9483], ["O", 0.6952, 0.2769, 0.7557], ["O", 0.9662, 0.5953, 0.8239], ["O", 0.8882, 0.3767, 0.4745], ["O", 0.7813, 0.6497, 0.8894], ["La", 0.597, 0.1146, 0.5436], ["Ta", 0.5455, 0.2397, 0.8891], ["O", 0.3863, 0.8493, 0.4678], ["O", 0.0602, 0.0019, 0.7062], ["O", 0.9762, 0.6336, 0.5601], ["O", 0.1612, 0.3816, 0.8818], ["O", 0.6116, 0.8096, 0.6389], ["Ta", 0.7784, 0.6809, 0.9435], ["O", 0.0292, 0.5729, 0.487], ["La", 0.4402, 0.774, 0.8504], ["O", 0.2262, 0.3933, 0.7958], ["O", 0.1851, 0.1224, 0.4659], ["O", 0.2983, 0.4662, 0.6189], ["Ta", 0.3606, 0.1027, 0.8392], ["O", 0.5704, 0.6267, 0.8501], ["La", 0.093, 0.2666, 0.8267], ["O", 0.6106, 0.8588, 0.7291], ["O", 0.27, 0.1483, 0.7937], ["O", 0.6251, 0.8566, 0.8309], ["Ta", 0.9402, 0.7368, 0.6097], ["La", 0.3168, 0.6191, 0.7404], ["La", 0.2493, 0.2438, 0.9275], ["O", 0.3559, 0.3612, 0.9749], ["O", 0.6208, 0.6924, 0.5654], ["O", 0.7671, 0.0488, 0.9441], ["O", 0.2314, 0.0574, 0.9496], ["O", 0.414, 0.5439, 0.4957], ["O", 0.7641, 0.4659, 0.5755], ["La", 0.3089, 0.4847, 0.8493], ["Ta", 0.2431, 0.7161, 0.9228], ["O", 0.6557, 0.3609, 0.8767], ["Ta", 0.317, 0.1611, 0.5131], ["O", 0.1101, 0.8099, 0.9414], ["O", 0.0937, 0.93, 0.8358], ["O", 0.4771, 0.4312, 0.7855], ["O", 0.3245, 0.4257, 0.7023], ["La", 0.5669, 0.5244, 0.905], ["O", 0.3122, 0.6601, 0.8138], ["O", 0.1342, 0.3502, 0.5441], ["O", 0.8367, 0.8212, 0.9639], ["O", 0.5634, 0.6072, 0.7425], ["O", 0.9527, 0.0085, 0.4941], ["O", 0.2167, 0.076, 0.5457], ["O", 0.5733, 0.2433, 0.9442], ["O", 0.381, 0.634, 0.9066], ["O", 0.1547, 0.6024, 0.6954], ["O", 0.6163, 0.7395, 0.9414], ["O", 0.9053, 0.8398, 0.6536], ["La", 0.8473, 0.2186, 0.9209], ["O", 0.9999, 0.1656, 0.6562], ["O", 0.424, 0.1232, 0.8938], ["O", 0.9769, 0.3676, 0.6077], ["O", 0.2886, 0.0215, 0.6985], ["O", 0.9118, 0.0631, 0.5748], ["O", 0.6181, 0.5391, 0.6409], ["O", 0.8817, 0.7791, 0.4893], ["O", 0.4419, 0.0761, 0.4945], ["La", 0.3569, 0.2961, 0.755], ["O", 0.215, 0.134, 0.868], ["La", 0.1007, 0.9866, 0.9039], ["O", 0.521, 0.9028, 0.5595], ["O", 0.0126, 0.8446, 0.5543], ["La", 0.213, 0.8939, 0.5758], ["La", 0.6098, 0.9846, 0.7771], ["Ta", 0.8825, 0.949, 0.5381], ["O", 0.7917, 0.045, 0.7992], ["O", 0.9191, 0.0558, 0.8711], ["O", 0.3993, 0.2273, 0.554], ["O", 0.3365, 0.8563, 0.6238], ["O", 0.816, 0.8239, 0.5809], ["O", 0.8641, 0.8468, 0.843], ["La", 0.957, 0.1967, 0.7296], ["O", 0.7371, 0.4876, 0.7129], ["La", 0.7396, 0.9576, 0.8835], ["O", 0.9162, 0.3312, 0.8683], ["O", 0.0401, 0.1921, 0.9424], ["O", 0.7274, 0.4827, 0.7943]]}, "structure_after_r2scan": {"lattice_angstrom": [[11.81, 0.0, 0.0], [0.0, 11.81, 0.0], [0.0, 0.0, 33.453]], "sites_fractional": [["In", 0.0292, 0.0367, 0.4441], ["In", 0.2355, 0.2497, 0.4297], ["In", 0.9658, 0.4803, 0.4386], ["In", 0.2382, 0.768, 0.4414], ["In", 0.457, 0.9782, 0.4419], ["In", 0.7573, 0.2639, 0.4512], ["In", 0.5026, 0.527, 0.4456], ["In", 0.733, 0.7386, 0.4469], ["P", 0.114, 0.3863, 0.3944], ["P", 0.3755, 0.1246, 0.3934], ["P", 0.1136, 0.8855, 0.3971], ["P", 0.3641, 0.632, 0.3985], ["P", 0.62, 0.3805, 0.4043], ["P", 0.8746, 0.1362, 0.4018], ["P", 0.6237, 0.8836, 0.4033], ["P", 0.8623, 0.628, 0.3979], ["In", 0.9949, 0.2479, 0.3524], ["In", 0.2477, 0.9981, 0.3516], ["In", 0.996, 0.7483, 0.3537], ["In", 0.253, 0.5047, 0.3523], ["In", 0.5069, 0.2553, 0.3541], ["In", 0.7528, 0.0041, 0.3563], ["In", 0.5009, 0.7532, 0.3555], ["In", 0.7429, 0.4958, 0.3542], ["P", 0.125, 0.125, 0.3089], ["P", 0.375, 0.375, 0.3089], ["P", 0.125, 0.625, 0.3089], ["P", 0.375, 0.875, 0.3089], ["P", 0.625, 0.125, 0.3089], ["P", 0.875, 0.375, 0.3089], ["P", 0.625, 0.625, 0.3089], ["P", 0.875, 0.875, 0.3089], ["In", 0.0, 0.0, 0.2648], ["In", 0.25, 0.25, 0.2648], ["In", 0.0, 0.5, 0.2648], ["In", 0.25, 0.75, 0.2648], ["In", 0.5, 0.0, 0.2648], ["In", 0.75, 0.25, 0.2648], ["In", 0.5, 0.5, 0.2648], ["In", 0.75, 0.75, 0.2648], ["P", 0.125, 0.375, 0.2206], ["P", 0.375, 0.125, 0.2206], ["P", 0.125, 0.875, 0.2206], ["P", 0.375, 0.625, 0.2206], ["P", 0.625, 0.375, 0.2206], ["P", 0.875, 0.125, 0.2206], ["P", 0.625, 0.875, 0.2206], ["P", 0.875, 0.625, 0.2206], ["In", 0.0, 0.25, 0.1765], ["In", 0.25, 0.0, 0.1765], ["In", 0.0, 0.75, 0.1765], ["In", 0.25, 0.5, 0.1765], ["In", 0.5, 0.25, 0.1765], ["In", 0.75, 0.0, 0.1765], ["In", 0.5, 0.75, 0.1765], ["In", 0.75, 0.5, 0.1765], ["P", 0.125, 0.125, 0.1324], ["P", 0.375, 0.375, 0.1324], ["P", 0.125, 0.625, 0.1324], ["P", 0.375, 0.875, 0.1324], ["P", 0.625, 0.125, 0.1324], ["P", 0.875, 0.375, 0.1324], ["P", 0.625, 0.625, 0.1324], ["P", 0.875, 0.875, 0.1324], ["In", 0.0096, 0.9908, 0.0875], ["In", 0.2566, 0.241, 0.0861], ["In", 0.0038, 0.4971, 0.089], ["In", 0.2567, 0.7452, 0.0861], ["In", 0.504, 0.9989, 0.0869], ["In", 0.7564, 0.2385, 0.0874], ["In", 0.5052, 0.4979, 0.0882], ["In", 0.7546, 0.7442, 0.0865], ["P", 0.1304, 0.3741, 0.0437], ["P", 0.3803, 0.1137, 0.0391], ["P", 0.1253, 0.8605, 0.0413], ["P", 0.3998, 0.6314, 0.0412], ["P", 0.6265, 0.3661, 0.0454], ["P", 0.8837, 0.1113, 0.0424], ["P", 0.6279, 0.8726, 0.041], ["P", 0.8913, 0.6254, 0.0435], ["In", 0.9991, 0.2535, 0.0012], ["In", 0.2669, 0.9613, 0.9959], ["In", 0.0264, 0.7249, 0.9872], ["In", 0.2656, 0.5036, 0.0042], ["In", 0.4847, 0.2704, 0.9989], ["In", 0.7772, 0.9662, 0.9971], ["In", 0.5046, 0.7696, 0.9884], ["In", 0.7806, 0.4715, 0.0083], ["O", 0.8669, 0.3513, 0.9763], ["O", 0.3584, 0.6894, 0.6864], ["O", 0.9388, 0.3786, 0.7001], ["O", 0.1226, 0.2056, 0.7157], ["La", 0.245, 0.6563, 0.6292], ["O", 0.7024, 0.9475, 0.5291], ["O", 0.4678, 0.2156, 0.8257], ["La", 0.9387, 0.4408, 0.5441], ["O", 0.0169, 0.1099, 0.7907], ["O", 0.6497, 0.0199, 0.6046], ["O", 0.4926, 0.4697, 0.5777], ["O", 0.6955, 0.565, 0.9637], ["La", 0.4408, 0.7186, 0.521], ["O", 0.7381, 0.1133, 0.7018], ["O", 0.6717, 0.1998, 0.4978], ["La", 0.298, 0.4424, 0.5456], ["La", 0.416, 0.8752, 0.6782], ["O", 0.295, 0.3013, 0.4851], ["Ta", 0.9268, 0.9883, 0.818], ["O", 0.9729, 0.8813, 0.7782], ["Ta", 0.6251, 0.2298, 0.708], ["La", 0.1272, 0.3808, 0.675], ["La", 0.9827, 0.5204, 0.8865], ["O", 0.061, 0.7443, 0.6301], ["O", 0.5325, 0.378, 0.7171], ["Ta", 0.6155, 0.4823, 0.7569], ["La", 0.1083, 0.7542, 0.8249], ["O", 0.0965, 0.0067, 0.6227], ["La", 0.169, 0.0002, 0.764], ["La", 0.742, 0.7029, 0.8173], ["O", 0.1544, 0.6381, 0.8858], ["La", 0.6915, 0.7056, 0.6958], ["Ta", 0.1301, 0.0874, 0.6724], ["O", 0.2916, 0.6538, 0.5612], ["O", 0.3841, 0.9752, 0.8164], ["O", 0.9348, 0.3318, 0.7848], ["O", 0.1834, 0.2143, 0.6392], ["O", 0.1817, 0.6249, 0.9698], ["O", 0.6643, 0.1555, 0.871], ["Ta", 0.9955, 0.7201, 0.5131], ["La", 0.0055, 0.7879, 0.7151], ["Ta", 0.6236, 0.8688, 0.5873], ["O", 0.4231, 0.3743, 0.8904], ["La", 0.8289, 0.024, 0.6444], ["Ta", 0.6215, 0.5506, 0.5874], ["La", 0.0542, 0.1983, 0.5873], ["O", 0.8398, 0.7032, 0.7422], ["O", 0.3492, 0.8236, 0.9658], ["O", 0.8372, 0.6164, 0.6353], ["O", 0.1355, 0.7753, 0.494], ["La", 0.806, 0.4123, 0.6499], ["O", 0.178, 0.7969, 0.7557], ["La", 0.9151, 0.5105, 0.7531], ["La", 0.7642, 0.2963, 0.8227], ["O", 0.5049, 0.1444, 0.7277], ["La", 0.4436, 0.4175, 0.6534], ["O", 0.6276, 0.2853, 0.6546], ["O", 0.2613, 0.8412, 0.8839], ["O", 0.603, 0.6522, 0.4725], ["O", 0.9265, 0.6186, 0.9479], ["O", 0.7067, 0.2908, 0.7522], ["O", 0.97, 0.6068, 0.8236], ["O", 0.8755, 0.3751, 0.4756], ["O", 0.7763, 0.6539, 0.8889], ["La", 0.5754, 0.1163, 0.5429], ["Ta", 0.5366, 0.2527, 0.8892], ["O", 0.3765, 0.8422, 0.4682], ["O", 0.0292, 0.9957, 0.7078], ["O", 0.9544, 0.6413, 0.5626], ["O", 0.1529, 0.3917, 0.8818], ["O", 0.5838, 0.8142, 0.6376], ["Ta", 0.7781, 0.6908, 0.9427], ["O", 0.0098, 0.5749, 0.4896], ["La", 0.4321, 0.7852, 0.8458], ["O", 0.2255, 0.4149, 0.7956], ["O", 0.1732, 0.118, 0.4656], ["O", 0.2752, 0.4604, 0.6213], ["Ta", 0.3505, 0.1143, 0.84], ["O", 0.5664, 0.6436, 0.849], ["La", 0.0916, 0.2797, 0.8244], ["O", 0.5807, 0.8717, 0.7238], ["O", 0.2612, 0.1659, 0.7946], ["O", 0.6134, 0.8726, 0.8267], ["Ta", 0.9103, 0.7382, 0.6134], ["La", 0.2707, 0.6102, 0.7433], ["La", 0.2421, 0.2567, 0.9279], ["O", 0.3476, 0.3654, 0.9773], ["O", 0.6126, 0.6981, 0.5647], ["O", 0.7615, 0.0475, 0.9443], ["O", 0.2263, 0.071, 0.9521], ["O", 0.4007, 0.5378, 0.495], ["O", 0.7446, 0.4605, 0.5758], ["La", 0.2997, 0.4997, 0.8521], ["Ta", 0.2426, 0.7284, 0.9236], ["O", 0.646, 0.374, 0.8761], ["Ta", 0.2991, 0.1599, 0.5133], ["O", 0.1111, 0.8247, 0.9433], ["O", 0.0845, 0.9451, 0.8399], ["O", 0.4864, 0.4454, 0.7895], ["O", 0.3041, 0.4229, 0.7055], ["La", 0.567, 0.5396, 0.9025], ["O", 0.2998, 0.6696, 0.8136], ["O", 0.1133, 0.3527, 0.5451], ["O", 0.8508, 0.8207, 0.9692], ["O", 0.5845, 0.6345, 0.7524], ["O", 0.93, 0.0122, 0.4933], ["O", 0.1962, 0.0824, 0.547], ["O", 0.5693, 0.252, 0.9442], ["O", 0.3805, 0.6461, 0.9082], ["O", 0.0949, 0.5881, 0.7132], ["O", 0.6262, 0.7702, 0.9412], ["O", 0.8645, 0.8286, 0.6605], ["La", 0.8382, 0.2228, 0.9217], ["O", 0.9591, 0.1577, 0.6572], ["O", 0.4182, 0.1325, 0.8942], ["O", 0.9582, 0.3689, 0.6088], ["O", 0.2582, 0.0125, 0.6951], ["O", 0.8814, 0.0688, 0.5735], ["O", 0.6066, 0.5497, 0.6425], ["O", 0.864, 0.7799, 0.4901], ["O", 0.4217, 0.0717, 0.4945], ["La", 0.3704, 0.3096, 0.7605], ["O", 0.2075, 0.1456, 0.8692], ["La", 0.0925, 0.0005, 0.907], ["O", 0.4931, 0.8994, 0.5583], ["O", 0.993, 0.851, 0.554], ["La", 0.1882, 0.9021, 0.5758], ["La", 0.6058, 0.9956, 0.7717], ["Ta", 0.8603, 0.9514, 0.5376], ["O", 0.7898, 0.0593, 0.7962], ["O", 0.9073, 0.0684, 0.872], ["O", 0.3871, 0.2257, 0.5529], ["O", 0.308, 0.8439, 0.6226], ["O", 0.7989, 0.8393, 0.5854], ["O", 0.8477, 0.8614, 0.8457], ["La", 0.9216, 0.1913, 0.7325], ["O", 0.7326, 0.5042, 0.7127], ["La", 0.7175, 0.9663, 0.8829], ["O", 0.9054, 0.3404, 0.8696], ["O", 0.0327, 0.199, 0.9431], ["O", 0.7339, 0.4921, 0.7964]]}, "definitions": "The barrier for holes is the channel's valence edge less the insulator's, and that for electrons is the insulator's conduction edge less the channel's. By our own rule, the glass's valence edge passes over one filled level for every 20 anions, which in oxides usually puts it 0.2 to 0.7 eV under the highest, and with nitrogen can put it further. Its conduction edge passes over up to as many empty levels that are spread over fewer than ten atoms.", "run_times": ["r²SCAN and HSE06 on the channel's crystal in our DFT code (8 atoms): 28 s on 16 vCPUs (AMD EPYC).", "melt, quench and vibrations of the glass with PET-MAD, 6 runs (95 atoms): 2,157 to 3,503 s each on 4 vCPUs (AMD EPYC).", "r²SCAN relaxation of the glass in our DFT code, 6 runs (95 atoms): 153 to 1,189 s each on 16 vCPUs (AMD EPYC, Intel Xeon).", "levels of the glass in our DFT code, once with HSE06 and twice with dielectric-dependent PBE0, 6 runs (95 atoms): 379 to 467 s each on 16 vCPUs (AMD EPYC, Intel Xeon).", "melt and quench of the insulator on the channel with PET-MAD, 10 runs (229 atoms): 446 to 1,951 s each on 16 vCPUs (AMD EPYC, Intel Xeon).", "r²SCAN relaxation of the stack in our DFT code, 10 runs (229 atoms): 305 to 992 s each on 16 vCPUs (AMD EPYC, Intel Xeon)."]}